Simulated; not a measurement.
{"material": "amorphous Al₅₂Si₄₈ oxide", "nominal_atomic_percent": {"Al": 18.98, "O": 63.5, "Si": 17.52}, "how_its_cells_were_made": "The learned potential PET-MAD-S 1.6 cooled 6 melts of about 100 atoms (starting temperature 3800 to 4300 K) at 84 to 94 K/ps, with its pressure corrected to DFT's, to 45% of their starting temperature, and then to 300 K in a few ps. VASP, in r²SCAN+rVV10 without spin, then relaxed each glass's atoms and volume at 0 K. Springs kept the hot anions from pairing. So fast a quench leaves more disorder than a real glass has, and the composition may really crystallise or unmix.", "cell": "Number 1 of 6. One cell's values scatter about the glass's.", "atoms_in_the_cell": {"Al": 18, "O": 61, "Si": 17}, "structure": {"method": "A learned potential's quench, last relaxed in r²SCAN+rVV10 by our DFT code.", "cubic_cell_side_angstrom": 10.487, "positions_angstrom": {"Al": [[8.57, 10.35, 9.18], [4.51, 8.09, 10.11], [5.63, 6.06, 8.65], [7.68, 1.77, 6.92], [1.56, 7.29, 7.48], [6.59, 3.68, 2.69], [10.44, 0.01, 2.88], [8.82, 6.68, 7.26], [10.28, 2.63, 5.02], [2.14, 1.63, 4.34], [6.55, 5.19, 5.48], [10.28, 7.52, 2.67], [4.95, 5.19, 0.8], [2.94, 4.69, 8.75], [1.91, 2.67, 7.27], [7.25, 0.51, 3.35], [3.23, 0.24, 6.4], [3.93, 4.93, 6.27]], "O": [[7.52, 4.33, 4.13], [2.11, 10.22, 5.11], [10.45, 2.09, 0.76], [1.98, 0.91, 7.53], [1.95, 0.51, 9.97], [9.47, 4.58, 9.75], [6.21, 5.45, 2.19], [0.15, 8.98, 3.8], [7.06, 7.99, 2.12], [1.65, 5.48, 9.95], [4.99, 9.68, 10.39], [9.5, 8.71, 1.63], [5.63, 6.71, 10.42], [5.01, 3.48, 1.66], [1.07, 7.78, 5.93], [4.5, 4.82, 9.49], [9.22, 6.5, 3.58], [1.8, 8.84, 8.26], [4.79, 7.67, 8.33], [2.74, 5.97, 7.5], [5.73, 1.72, 10.25], [1.37, 0.28, 1.92], [3.51, 5.75, 4.8], [7.61, 6.13, 8.55], [10.15, 4.18, 4.31], [8.87, 0.77, 2.44], [0.38, 1.34, 3.97], [10.48, 6.29, 8.04], [2.94, 2.7, 3.25], [2.9, 7.69, 0.09], [3.41, 3.56, 7.38], [6.98, 4.22, 10.28], [4.4, 10.02, 7.36], [3.83, 1.47, 5.26], [6.5, 6.65, 4.52], [8.45, 6.57, 0.51], [7.29, 2.8, 8.24], [2.41, 7.96, 3.73], [7.9, 9.05, 10.09], [6.47, 8.56, 6.57], [9.07, 2.24, 6.1], [4.13, 1.0, 1.69], [6.2, 2.02, 3.69], [5.54, 5.53, 6.94], [0.93, 6.69, 1.69], [4.71, 7.51, 3.02], [6.16, 1.54, 6.19], [1.46, 2.7, 5.64], [2.48, 2.66, 0.72], [6.53, 0.12, 1.84], [4.09, 8.12, 5.67], [3.35, 5.5, 1.45], [8.4, 5.53, 6.0], [7.77, 10.11, 4.81], [1.11, 3.75, 8.4], [10.23, 10.44, 8.82], [8.23, 1.48, 10.23], [5.18, 3.86, 5.21], [8.0, 3.06, 1.78], [8.93, 8.31, 6.7], [7.9, 0.07, 7.52]], "Si": [[1.46, 1.37, 0.75], [1.45, 8.75, 4.75], [6.22, 6.9, 2.97], [4.93, 8.57, 6.97], [8.94, 5.18, 4.41], [3.74, 7.24, 4.29], [2.23, 6.44, 0.84], [7.81, 9.39, 6.28], [1.32, 10.3, 8.67], [3.67, 2.55, 1.86], [8.15, 8.15, 0.92], [5.3, 2.24, 5.09], [8.09, 5.41, 9.97], [5.36, 0.44, 0.8], [0.35, 5.02, 9.06], [6.97, 2.61, 9.76], [8.93, 1.9, 1.23]]}}, "density": {"method": "The volume that VASP's r²SCAN+rVV10 gave after the learned potential's quench.", "known_error": "It was 4% from the measured density (root mean square) in 45 oxide glasses and dense films.", "g_per_cm3": 2.79}, "thermal_conductivity": {"method": "Calculated by the harmonic theory of Allen and Feldman, in r²SCAN+rVV10 without spin, by our plane-wave PAW DFT code. That relaxed the cell's atoms again at its volume, to 0.003 eV/Å, and found its force constants by perturbation theory, at 500 eV and Γ. They were interpolated to 4×4×4 wavevectors, with the long-ranged forces of the Born charges. A mode's diffusivity sums its couplings to the others by the heat flux, and we gave that sum's delta function a Gaussian's standard deviation of 1.6 meV, which is four spacings of the lower half of the modes. The modes have Bose–Einstein statistics, and the structure is frozen at every temperature. Anharmonicity, the long free paths of sound waves, any electrons' heat and a film's interfaces are left out.", "known_error": "It usually reads low, and it failed its check on films. For about 55 bulk oxide glasses at room temperature, it gave a median 0.8 of the measured value, and 0.65 to 1.1 for eight in ten. About a quarter of those were measured as diffusivities, which we multiplied by our own heat capacities. For 19 oxide and nitride films the median was 0.8 too, but that range was 0.5 to 1.6, and it predicted the changes between one laboratory's films no better than assuming none. In–Zn and In–Ga–Zn oxides read 0.45 to 0.75, and no oxide of Hf or Zr could be checked. Other temperatures are nearly unchecked, and the cold values can be much lower still, as Si₃N₄'s was at 100 K.", "at_300_k_w_per_m_k": 1.17, "along_x_y_and_z_at_300_k_w_per_m_k": [1.22, 1.06, 1.22], "by_temperature_w_per_m_k": {"100 K": 0.505, "150 K": 0.753, "200 K": 0.936, "250 K": 1.07, "300 K": 1.17, "400 K": 1.3, "500 K": 1.38, "600 K": 1.43}}, "dielectric_response": {"method": "Perturbation theory in r²SCAN+rVV10 by our DFT code, on a shifted 2×2×2 mesh, with the ions' part from the harmonic modes at Γ. One soft mode can dominate that part in a cell.", "known_error": "These weren't themselves checked against measurements. In 356 oxide cells both constants were a median 2% above those of a method in VASP, whose static constant erred by about 25% against measured oxides. That one was 1.6 to 1.8 times too high for five of nine films with much La or Zr, and only 0.4 to 0.6 of the four highest measured constants, those of Nb₂O₅, SrTa₂O₆, LaLuO₃ and a bismuth borate.", "electronic_dielectric_constant": 2.55, "static_dielectric_constant": 6.09, "mean_born_charges_e": {"Al": 2.79, "O": -1.72, "Si": 3.23}}, "run_times": ["r²SCAN+rVV10 relaxation, perturbation theory with a field and Allen–Feldman sums in our DFT code (96 atoms): 314 s on 16 vCPUs (AMD EPYC)."]}